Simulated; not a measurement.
{"subject": "cubic BN with Se on 3.12% of the N sites (2.7×10²¹ cm⁻³)", "series": ["Dopants on 3.12% of the N sites of cubic BN (2.7×10²¹ cm⁻³)", "Se on N in cubic BN"], "host": {"name": "cubic BN", "space_group": "F-43m", "conventional_vectors_ang": {"a": [3.61, 0.0, 0.0], "b": [0.0, 3.61, 0.0], "c": [0.0, 0.0, 3.61]}, "about": "Its lattice was relaxed beforehand in our DFT code, with r²SCAN.", "conduction_edge_at": "X", "valence_edge_at": "Γ"}, "cell": {"about": "One neutral dopant in a periodic cell with the undoped lattice, so the dopants form an ordered array, all of them substitutional, with no pairs, clusters or compensating defects. It doesn't show whether so much can be dissolved, or how much of it would be active in a real sample. In particular, one neutral dopant can't form a negative DX centre by taking another's electron.", "formula": "B32N31Se", "nearest_dopants_apart_ang": 7.2, "vectors_ang": [[7.219, 0.0, 0.0], [0.0, 7.219, 0.0], [0.0, 0.0, 7.219]]}, "structure": {"method": "r²SCAN in VASP 6.6.1 (our patched build), on a k-mesh of 4×4×4, shifted off Γ, with our own optimiser. PBEsol first relaxed 6 starts with no symmetry in a cell of 64 atoms: the dopant on its site, with its neighbours moved out or in, with a bond broken in either of two ways, and shaken. r²SCAN then relaxed the lowest few there, each with the symmetry that it nearly had, and the best once more with no symmetry and a bond stretched. A form with less symmetry is taken only if it's lower by about 0.03 eV. In r²SCAN, a dopant whose valence differs from the replaced atom's began with a moment, and unless one is given lost it, or was lower without it. A hybrid's own relaxation, which wasn't run, might trap a carrier that this leaves free. On a k-mesh of 6×6×6, shifted off Γ, the best form's forces were large, so it was relaxed again there.", "site": "N site, beside 4 B", "point_group": "-43m", "keeps_the_site's_symmetry": true, "dopant's_move_ang": 0.0, "bonds_ang": ["B 1.848", "B 1.848", "B 1.848", "B 1.848"], "the_replaced_atom's_bonds_ang": ["B 1.563", "B 1.563", "B 1.563", "B 1.563"], "atoms_near_the_dopant_ang": ["Se 0.000 0.000 0.000", "B -1.067 1.067 1.067", "B -1.067 -1.067 -1.067", "B 1.067 1.067 -1.067", "B 1.067 -1.067 1.067", "N -0.009 1.848 1.848", "N 0.009 1.848 -1.848", "N 0.009 -1.848 1.848", "N -0.009 -1.848 -1.848", "N 1.848 -0.009 1.848", "N 1.848 0.009 -1.848", "N 1.848 1.848 -0.009", "N 1.848 -1.848 0.009", "N -1.848 0.009 1.848", "N -1.848 -0.009 -1.848", "N -1.848 1.848 0.009", "N -1.848 -1.848 -0.009", "B -0.909 0.909 -2.723", "B -0.909 2.723 -0.909", "B -0.909 -2.723 0.909", "B -0.909 -0.909 2.723", "B 0.909 0.909 2.723", "B 0.909 2.723 0.909", "B 0.909 -2.723 -0.909", "B 0.909 -0.909 -2.723", "B 2.723 0.909 0.909", "B 2.723 -0.909 -0.909", "B -2.723 0.909 -0.909", "B -2.723 -0.909 0.909"]}, "lattice_strain": {"method": "r²SCAN in VASP 6.6.1 (our patched build): the doped cell's stress, less the undoped cell's and corrected for the plane waves' cutoff and the forces left on its atoms, over the host's stiffness. This is the strain that would free the cell, to first order, averaged over the dopant's orientations. It includes the free carriers' own effect. The bands below are at the undoped lattice, and the gap's further change is the undoped host's under this strain, in r²SCAN.", "known_error": "Against measured lattices, for 17 dopants in Si, Ge, diamond, GaAs, GaSb and two oxides, the median error in the strain over the dopants' density was 0.25 Å³, or 9%, with every sign right, which passed our check. In those oxides, Nb's in SrTiO₃ was 1% too large, and Sn's in In₂O₃ 37% too small. It has no layered host.", "mean_linear_strain_percent": 1.211, "linear_strain_over_the_dopants'_density_ang3": 4.56, "gap's_further_change_eV": -0.048}, "bands": {"method": "Each method is a self-consistent run in VASP 6.6.1 (our patched build) on the structure above, with a Gaussian smearing of 0.08 eV and no spin–orbit coupling. Our own script unfolds its orbitals by projecting them on the host's Bloch states. A doped cell's band edge is where most of the weight of the host's edge state has gone, so the dopant's own states may lie in the gap beyond it. Where the dopant splits degenerate states, an edge or valley is the mean of those that fold onto one k-point of the cell. Changes are from the same cell with no dopant, and an edge's own shift is against the mean potential at the cores of the host's atoms beyond the dopant's neighbours. A share on an atom is that of the weight within all the atoms' spheres. Carriers count as free where over half of their orbital (or 35%, if that gives a whole number of them) lies on the host's few states nearest the edge, or nearly all on its nearest dozen, and the edge itself holds some. Two filled orbitals that share one such state evenly count as one. The plane waves reach 430 eV, with the PAW files B_GW, N_GW and Se_GW. The undoped host's Fermi surface for that many carriers comes from fine k-meshes of its primitive cell, in the same method, at 0 K, and gives the rigid bands' values. The unfolded band's shift and slope at 2 pairs of k-points then give the values with the dopant, and those with the same carriers in a uniform background in its place. Those points lie away from the array's Bragg planes, on HSE06's surface for the nearest of 0.5, 1, 2 or 3 carriers in the cell. An ordered array also slows an orbital just by mixing in the host's states that it folds nearby, as a random alloy wouldn't. So the slope is divided by that which the same mixture of up to 14 of the nearest would have in the rigid bands. The Fermi level and the edges keep the array's repulsion between those states, except among nearly level ones, whose mean is taken. The optical mass is ne²/ε₀ωp², with ωp unscreened, so a measured plasma edge lies lower by about √ε∞. It has no enhancement by phonons. None of these functionals has the carriers' dynamical screening, which narrows a real doped crystal's gap, and only the hybrid has part of their exchange. The array folds host states near the conduction edge onto each other, and the dopant's self-consistent potential mixes them. The scattering potential is the root-mean-square matrix element between those that first become nearly level, about 0.00 eV from the edge and 1.74 Å⁻¹ apart, times the cell's volume. Where a second band is nearly level at the same wavevector, the mean includes the element with it too, which may be zero by symmetry. In the Born approximation the rate of scattering between them goes as its square. It isn't a mobility, and says nothing of scattering between other states. It's left out where the dopant mixes them strongly with further levels.", "known_error": "The masses missed our check against measured plasma energies: for 10 pairs of host and dopant, HSE06's median error was 32%, and the meta-GGAs' 19 to 34%. In HSE06, Mo in In₂O₃ got no mass, and counts as a miss. P in Ge was within 1%, Sn in In₂O₃ about 10% too light, C in GaAs 45% too heavy, and Nb in SrTiO₃ 65% too light. Two labs' masses for Al in ZnO themselves differ by a factor of 1.8. The rise of the absorption edge, or of the Fermi level over the valence edge, missed our check: for 10 donors in oxides and GaN, HSE06's was always above the measured one, by a median of 0.24 eV, or 82%, and the meta-GGAs' by 0.23 to 0.29 eV. It had the right order in 39 of the 41 pairs of one lab's samples that differ by over 0.05 eV. The gap's narrowing by carriers missed our check: for Si in β-Ga₂O₃ and Zn in GaAs, HSE06 gave only about 12% of that inferred from measurements, and the meta-GGAs about 5%. In our tests on F in ZnO and Al in Si, a cutoff of 620 eV with finer grids moved the meta-GGAs' change of gap, Fermi level and mass by at most 1%. For Al in 54 atoms of Si, a finer k-mesh moved HSE06's by 3%, 1% and under 1%. The array's shape matters. For 147 dopants in two shapes of cell, scaled to one concentration, r²SCAN's change of gap differed by a median of 0.012 eV (28% of it), and for one in ten by over 0.04 eV, or more than its own size. Between two shapes of cell, for 120 donors and acceptors in r²SCAN, the dopant's effect on the Fermi level differed by a median of 0.006 eV (2% of its depth), and for one in ten by over 0.04 eV (9%). Its effect on the mass differed by under 4% of the mass for nine in ten.", "HSE06, a screened hybrid": {"k_mesh": "3×3×3, through Γ", "spin": "It was run without spin.", "outcome": "Each dopant gives 1 free electron to the host's conduction band, or 2.7×10²¹ cm⁻³.", "undoped_gap_eV": 5.785, "gap_change_eV": -0.492, "conduction_edge": {"shift_eV": -0.325, "weight_kept_percent": 98, "on_the_dopant_percent": 6.0, "split_between": [{"shift_eV": -0.636, "weight_percent": 32}, {"shift_eV": -0.174, "weight_percent": 66}]}, "valence_edge": {"shift_eV": 0.167, "weight_kept_percent": 88, "on_the_dopant_percent": 9.6, "split_between": [{"shift_eV": -1.234, "weight_percent": 10}, {"shift_eV": 0.167, "weight_percent": 88}]}, "free_electrons": {"with_the_dopant": {"fermi_level_above_the_conduction_edge_eV": 0.686, "fermi_level_above_the_valence_edge_eV": 5.98, "optical_mass_in_electron_masses": 0.424, "unscreened_plasma_energy_eV": 2.94}, "undoped_in_a_uniform_background": {"gap_change_eV": -0.117, "fermi_level_above_the_conduction_edge_eV": 0.79, "optical_mass_in_electron_masses": 0.419, "unscreened_plasma_energy_eV": 2.96}, "undoped_with_rigid_bands": {"fermi_level_above_the_conduction_edge_eV": 0.762, "optical_mass_in_electron_masses": 0.43, "unscreened_plasma_energy_eV": 2.92, "states_at_the_fermi_level_per_eV_cm3": 5.7e+21}}, "band_at_the_fermi_surface": {"slope_over_the_undoped_band's": 1.02, "at_each_pair_of_k_points": [1.01, 1.02], "with_only_the_seven_nearest_put_down_to_the_array": 1.01, "with_the_array's_own_slowing": 1.0, "weight_kept_percent": 84, "on_the_dopant_percent": 6.3, "mostly_in_its_shell": "s", "on_the_replaced_atom_when_undoped_percent": 1.3}, "scattering_potential_for_electrons_eV_ang3": 58.0, "notes": ["The dopant's effect on the Fermi level's depth is uncertain. Against the uniform background it's -0.10 eV by the sampled k-points, but -0.02 eV by the two cells' own k-meshes, of a depth of 0.69 eV."]}, "r²SCAN, a meta-GGA": {"k_mesh": "6×6×6, shifted off Γ", "spin": "It was run without spin.", "outcome": "Each dopant gives 1 free electron to the host's conduction band, or 2.7×10²¹ cm⁻³.", "undoped_gap_eV": 4.99, "gap_change_eV": -0.377, "conduction_edge": {"shift_eV": -0.223, "weight_kept_percent": 98, "on_the_dopant_percent": 5.9, "split_between": [{"shift_eV": -0.497, "weight_percent": 32}, {"shift_eV": -0.091, "weight_percent": 66}]}, "valence_edge": {"shift_eV": 0.153, "weight_kept_percent": 89, "on_the_dopant_percent": 9.0, "split_between": [{"shift_eV": -1.22, "weight_percent": 9}, {"shift_eV": 0.153, "weight_percent": 89}]}, "free_electrons": {"with_the_dopant": {"fermi_level_above_the_conduction_edge_eV": 0.648, "fermi_level_above_the_valence_edge_eV": 5.261, "optical_mass_in_electron_masses": 0.449, "unscreened_plasma_energy_eV": 2.86}, "undoped_in_a_uniform_background": {"gap_change_eV": -0.023, "fermi_level_above_the_conduction_edge_eV": 0.743, "optical_mass_in_electron_masses": 0.441, "unscreened_plasma_energy_eV": 2.88}, "undoped_with_rigid_bands": {"fermi_level_above_the_conduction_edge_eV": 0.741, "optical_mass_in_electron_masses": 0.442, "unscreened_plasma_energy_eV": 2.88, "states_at_the_fermi_level_per_eV_cm3": 5.8e+21}, "rigid_bands'_change_with_spin_orbit_coupling": {"fermi_level's_depth_eV": 0.0, "optical_mass_percent": 0}}, "band_at_the_fermi_surface": {"slope_over_the_undoped_band's": 0.98, "at_each_pair_of_k_points": [0.98, 0.99], "with_only_the_seven_nearest_put_down_to_the_array": 0.98, "with_the_array's_own_slowing": 0.97, "weight_kept_percent": 85, "on_the_dopant_percent": 6.2, "mostly_in_its_shell": "s", "on_the_replaced_atom_when_undoped_percent": 1.2}, "scattering_potential_for_electrons_eV_ang3": 51.0, "notes": ["The dopant's effect on the Fermi level's depth is uncertain. Against the uniform background it's -0.09 eV by the sampled k-points, but -0.05 eV by the two cells' own k-meshes, of a depth of 0.65 eV."]}, "TASK, a meta-GGA made for band gaps": {"k_mesh": "6×6×6, shifted off Γ", "spin": "It was run without spin.", "outcome": "Each dopant gives 1 free electron to the host's conduction band, or 2.7×10²¹ cm⁻³.", "undoped_gap_eV": 5.444, "gap_change_eV": -0.444, "conduction_edge": {"shift_eV": -0.263, "weight_kept_percent": 98, "on_the_dopant_percent": 6.1, "split_between": [{"shift_eV": -0.574, "weight_percent": 32}, {"shift_eV": -0.113, "weight_percent": 66}]}, "valence_edge": {"shift_eV": 0.181, "weight_kept_percent": 89, "on_the_dopant_percent": 9.6, "split_between": [{"shift_eV": -1.24, "weight_percent": 9}, {"shift_eV": 0.181, "weight_percent": 88}]}, "free_electrons": {"with_the_dopant": {"fermi_level_above_the_conduction_edge_eV": 0.68, "fermi_level_above_the_valence_edge_eV": 5.68, "optical_mass_in_electron_masses": 0.425, "unscreened_plasma_energy_eV": 2.94}, "undoped_in_a_uniform_background": {"gap_change_eV": -0.06, "fermi_level_above_the_conduction_edge_eV": 0.79, "optical_mass_in_electron_masses": 0.418, "unscreened_plasma_energy_eV": 2.96}, "undoped_with_rigid_bands": {"fermi_level_above_the_conduction_edge_eV": 0.785, "optical_mass_in_electron_masses": 0.42, "unscreened_plasma_energy_eV": 2.95, "states_at_the_fermi_level_per_eV_cm3": 5.5e+21}}, "band_at_the_fermi_surface": {"slope_over_the_undoped_band's": 0.99, "at_each_pair_of_k_points": [0.98, 0.99], "with_only_the_seven_nearest_put_down_to_the_array": 0.98, "with_the_array's_own_slowing": 0.98, "weight_kept_percent": 83, "on_the_dopant_percent": 6.2, "mostly_in_its_shell": "s", "on_the_replaced_atom_when_undoped_percent": 1.2}, "scattering_potential_for_electrons_eV_ang3": 57.0, "notes": ["The dopant's effect on the Fermi level's depth is uncertain. Against the uniform background it's -0.11 eV by the sampled k-points, but -0.06 eV by the two cells' own k-meshes, of a depth of 0.68 eV."]}, "LAK, a meta-GGA made for gaps and bonding": {"k_mesh": "6×6×6, shifted off Γ", "spin": "It was run without spin.", "outcome": "Each dopant gives 1 free electron to the host's conduction band, or 2.7×10²¹ cm⁻³.", "undoped_gap_eV": 5.528, "gap_change_eV": -0.432, "conduction_edge": {"shift_eV": -0.269, "weight_kept_percent": 98, "on_the_dopant_percent": 6.2, "split_between": [{"shift_eV": -0.575, "weight_percent": 32}, {"shift_eV": -0.121, "weight_percent": 66}]}, "valence_edge": {"shift_eV": 0.163, "weight_kept_percent": 89, "on_the_dopant_percent": 9.0, "split_between": [{"shift_eV": -1.245, "weight_percent": 9}, {"shift_eV": 0.163, "weight_percent": 89}]}, "free_electrons": {"with_the_dopant": {"fermi_level_above_the_conduction_edge_eV": 0.611, "fermi_level_above_the_valence_edge_eV": 5.706, "optical_mass_in_electron_masses": 0.457, "unscreened_plasma_energy_eV": 2.83}, "undoped_in_a_uniform_background": {"gap_change_eV": -0.047, "fermi_level_above_the_conduction_edge_eV": 0.725, "optical_mass_in_electron_masses": 0.447, "unscreened_plasma_energy_eV": 2.86}, "undoped_with_rigid_bands": {"fermi_level_above_the_conduction_edge_eV": 0.721, "optical_mass_in_electron_masses": 0.449, "unscreened_plasma_energy_eV": 2.86, "states_at_the_fermi_level_per_eV_cm3": 6e+21}}, "band_at_the_fermi_surface": {"slope_over_the_undoped_band's": 0.98, "at_each_pair_of_k_points": [0.98, 0.99], "with_only_the_seven_nearest_put_down_to_the_array": 0.98, "with_the_array's_own_slowing": 0.97, "weight_kept_percent": 83, "on_the_dopant_percent": 6.7, "mostly_in_its_shell": "s", "on_the_replaced_atom_when_undoped_percent": 1.2}, "scattering_potential_for_electrons_eV_ang3": 56.0, "notes": ["The dopant's effect on the Fermi level's depth is uncertain. Against the uniform background it's -0.11 eV by the sampled k-points, but -0.05 eV by the two cells' own k-meshes, of a depth of 0.61 eV."]}, "agreement": "The methods agree on the number of free carriers. At the undoped lattice the gap narrows in HSE06, r²SCAN, TASK and LAK. Against the rigid bands', the optical mass changes by no more than 8% in HSE06, r²SCAN, TASK and LAK."}, "run_times": ["PBEsol relaxation of a doped cell in VASP, 6 runs (64 atoms): 100 to 209 s each on 8 vCPUs (AMD EPYC, Intel Xeon).", "r²SCAN relaxation of a doped cell in VASP (64 atoms): 309 s on 8 vCPUs (AMD EPYC).", "r²SCAN relaxation of a doped cell in VASP (64 atoms): 1,043 s on 32 vCPUs (AMD EPYC).", "r²SCAN bands of the doped cell in VASP, 2 runs (64 atoms): 308 to 347 s each on 8 vCPUs (AMD EPYC).", "r²SCAN stress of the doped cell in VASP, 2 runs (64 atoms): 281 to 401 s each on 8 vCPUs (AMD EPYC).", "r²SCAN stress of the undoped cell in VASP (64 atoms): 207 s on 16 vCPUs (AMD EPYC).", "r²SCAN relaxation of a doped cell in VASP (64 atoms): 200 s on 16 vCPUs (Intel Xeon).", "r²SCAN bands of the undoped cell in VASP (64 atoms): 329 s on 8 vCPUs (AMD EPYC).", "r²SCAN bands of the undoped cell with carriers in a uniform background in VASP (64 atoms): 298 s on 8 vCPUs (AMD EPYC).", "TASK bands of the doped cell in VASP (64 atoms): 328 s on 8 vCPUs (AMD EPYC).", "TASK bands of the undoped cell in VASP (64 atoms): 276 s on 8 vCPUs (AMD EPYC).", "TASK bands of the undoped cell with carriers in a uniform background in VASP (64 atoms): 356 s on 8 vCPUs (Intel Xeon).", "LAK bands of the doped cell in VASP (64 atoms): 458 s on 8 vCPUs (AMD EPYC).", "LAK bands of the undoped cell in VASP (64 atoms): 394 s on 8 vCPUs (Intel Xeon).", "LAK bands of the undoped cell with carriers in a uniform background in VASP (64 atoms): 494 s on 8 vCPUs (Intel Xeon).", "HSE06 bands of the doped cell in VASP (64 atoms): 1,773 s on 32 vCPUs (AMD EPYC).", "HSE06 bands of the undoped cell in VASP (64 atoms): 1,165 s on 32 vCPUs (AMD EPYC).", "HSE06 bands of the undoped cell with carriers in a uniform background in VASP (64 atoms): 923 s on 32 vCPUs (Intel Xeon)."]}